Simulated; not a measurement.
{"formula": "TiP3O9", "space_group": "Cc", "property": "magnetic ordering temperature, exchange couplings and magnons", "method": {"name": "r²SCAN+U (U = 1.4 eV on Ti) fit to collinear orders' energies, with a classical Monte Carlo", "program": "The DFT code and UppASD 6.0.2", "known_error": "On oxides and fluorides with a U it was mostly too low, and came within a quarter of the measured ordering temperature for 7 of 9 in our first test but only 1 of 11 in a second, where it gave 0.1 to 2 times the measured one, and it was far too high for a ferromagnetic iodide."}, "notes": ["These values belong to the calculated collinear order, which may well not be the real one, and another order would have others.", "The couplings are from the energies of collinear orders, with the relaxed crystal held. 16 runs were made, in cells of up to 52 atoms. The k-meshes have 16 to 36 points.", "The model leaves out anisotropy, which can hold a collinear order against a small gain.", "The Curie–Weiss temperature is much rougher than an ordering temperature, and can have the wrong sign where couplings compete.", "A coupling's neighbours are the number of such pairs that an atom of its first site has, on average.", "With the same couplings, quantum spins S would have mean-field and Curie–Weiss temperatures (S + 1)/S times as large as these classical ones.", "With a U the couplings and magnons may still be too strong. Classical spins order too low, which can hide that in the temperature.", "The remaining notes are on the crystal's structure and ground state.", "A crystal with this formula and space group has been made, but this one began from another, predicted structure, and needn't have the same arrangement of atoms.", "r²SCAN+U can choose the wrong magnetic order, or give one to a crystal that really has none.", "A U can give moments to a compound with one d electron that really has none, as it does the metal SrVO₃, and VO₂, whose ions really pair."], "caution": "Some of these results are doubtful; see the notes after them.", "structure": {"cell": {"a": 13.403, "b": 6.56, "c": 9.592, "beta": 127.44}, "sites": [["Ti", "4a", 0, 0.2395, 0], ["P", "4a", 0.1411, 0.1038, 0.826], ["P", "4a", 0.2439, 0.4395, 0.735], ["P", "4a", 0.359, 0.0892, 0.6751], ["O", "4a", 0.0336, 0.1264, 0.8322], ["O", "4a", 0.124, 0.0349, 0.1905], ["O", "4a", 0.152, 0.4147, 0.0965], ["O", "4a", 0.1751, 0.3248, 0.7992], ["O", "4a", 0.2674, 0.0548, 0.0138], ["O", "4a", 0.2686, 0.2749, 0.6381], ["O", "4a", 0.3633, 0.4745, 0.3926], ["O", "4a", 0.3978, 0.0189, 0.3379], ["O", "4a", 0.4598, 0.1638, 0.6661]], "relaxed_in": "r²SCAN+U (U = 1.4 eV on Ti)", "starting_structure": "a calculated one from the Alexandria database"}, "values": {"curie_temperature_K": null, "mean_field_temperature_K": null, "curie_weiss_temperature_K": 0.24, "model_keeps_the_order": false, "magnon_bandwidth_meV": null, "mean_spins_with_what_they_induce_μB": {"Ti": 1.0}, "chief_couplings": [{"pair": "Ti–Ti", "distance_Å": 5.37, "neighbours": 2, "J_meV": 0.0}, {"pair": "Ti–Ti", "distance_Å": 5.73, "neighbours": 2, "J_meV": -0.04}, {"pair": "Ti–Ti", "distance_Å": 5.89, "neighbours": 2, "J_meV": 0.07}, {"pair": "Ti–Ti", "distance_Å": 6.56, "neighbours": 2, "J_meV": 0.0}, {"pair": "Ti–Ti", "distance_Å": 7.46, "neighbours": 2, "J_meV": -0.01}, {"pair": "Ti–Ti", "distance_Å": 7.46, "neighbours": 2, "J_meV": 0.0}, {"pair": "Ti–Ti", "distance_Å": 8.34, "neighbours": 2, "J_meV": 0.0}]}, "ground_state": {"method": "r²SCAN+U", "program": "dft", "energy_above_hull_meV_per_atom": 7, "magnetic_order": "ferromagnetic", "kind_of_order_is_decided_in_this_method": false}, "notes_on_the_results": {"notes": ["They are fitted to E = −Σ J e·e over pairs of unit vectors, so a positive J favours parallel spins. There are 7 couplings, out to 8.3 Å, which take in those of longer bonds. The fit has no separate term for one bond within that reach, at 8.34 Å, so its coupling is either missing or taken in by others. The fit misses the energies by 0.00 meV per spin, where those energies span 0.22 meV per spin. One of the orders lies 0.08 meV per spin below the calculated order.", "All of one atom's couplings add up to: Ti +0.06 meV.", "Cooled in UppASD, the model ends in a spiral or canted state, 0.08 meV per spin below this order. That gain is 71.2% of the cooled state's energy. In that state the Ti–Ti pairs at 5.73 Å that are parallel in this order have a mean cosine of −1.00, and the Ti–Ti pairs at 7.46 Å that are parallel in this order have a mean cosine of 0.00.", "In a classical Monte Carlo (UppASD) the cooled state orders at 0.33 K, against 0.84 K in mean field. Since that state isn't the collinear order that was calculated, neither of its temperatures is given as a value. In one direction its order has next to no stiffness, since its layers or chains are hardly coupled or since couplings cancel, and a lone layer or chain of such spins never quite orders. So the Monte Carlo's figure is only an estimate: the temperature at which the order spreads across the finite sample that was simulated, or across one of its layers. Whether and where the real crystal orders would depend on its anisotropy and on quantum fluctuations, which are left out.", "The remaining notes are on the crystal's structure and ground state.", "The crystal lies 7 meV per atom above another structure of this formula, a measured one (COD 2010155) in space group Cc too but with its atoms arranged differently.", "The magnetic order is undecided, since the lowest states are too close to rank with confidence.", "The gap depends on the order: in r²SCAN+U and on the same k-points, another state, with opposed spins and no net moment, has a gap that is 0.12 eV wider."]}, "run_times": {"this_property": ["r²SCAN+U single point, 16 runs (spin-polarised): from 13 s (26 atoms, 36 k-points) to 36 s (52 atoms, 18 k-points) on 16 vCPUs (AMD EPYC), summing to 6.8 min.", "UppASD, classical Heisenberg Monte Carlo temperature scan with the model's ground state (2 spins and 14 couplings per cell, supercells of some thousands of spins): 1.9 min on 16 vCPUs (AMD EPYC).", "Together these used 2.3 vCPU-hours."]}}